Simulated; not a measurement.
{"formula": "K3HgMn2Cl9", "space_group": "P-3m1", "property": "effective masses", "method": {"name": "r²SCAN+U+rVV10 without spin–orbit coupling or phonons, as the bare bands' conductivity masses, averaged over each edge's carriers at 300 K", "program": "The DFT code and BoltzTraP2 26.3.1"}, "notes": ["A carrier's mass is the harmonic mean over directions.", "The distance to the next band is the least at one k-point, among the states within 0.1 eV of the edge.", "Spin–orbit coupling on its heavy atoms can change the masses markedly.", "The moments are held in their order, which a real crystal may have lost at 300 K. Another order, even of nearly the same energy, can halve or double a heavy mass.", "These masses can depend strongly on the U, and with the same U two codes differed by a quarter in one of our tests. Real carriers in such a crystal may hop as small polarons, which are left out.", "The remaining notes are on the crystal's structure and ground state.", "In our tests on five chlorides and bromides, the gap in r²SCAN with a U was up to 1.5 eV too narrow.", "r²SCAN+U+rVV10 can choose the wrong magnetic order, or give one to a crystal that really has none."], "caution": "Some of these results are doubtful; see the notes after them.", "structure": {"cell": {"a": 7.169, "c": 8.8}, "sites": [["K", "1a", 0, 0, 0], ["K", "2d", "1/3", "2/3", 0.3363], ["Hg", "1b", 0, 0, 0.5], ["Mn", "2d", "1/3", "2/3", 0.8412], ["Cl", "3e", 0.5, 0, 0], ["Cl", "6i", 0.1711, 0.8289, 0.6744]], "relaxed_in": "r²SCAN+U+rVV10 (U = 1.7 eV on Mn)", "starting_structure": "a calculated one from the Alexandria database"}, "values": {"electron_mass_mₑ": 0.39, "electron_masses_by_direction_mₑ": {"in the ab plane": 0.36, "along c": 0.49}, "electron_density_of_states_mass_mₑ": 0.38, "effective_density_of_conduction_states_at_300_K_per_cm3": 6e+18, "conduction_bottom_at": "Γ", "distance_to_the_next_conduction_band_of_its_spin_eV": 2.35, "hole_mass_mₑ": 3.3, "hole_masses_by_direction_mₑ": {"in the ab plane": 2.9, "along c": 4.5}, "hole_density_of_states_mass_mₑ": 9.8, "effective_density_of_valence_states_at_300_K_per_cm3": 7.6e+20, "valence_top_at": "K", "distance_to_the_next_valence_band_of_its_spin_eV": 0.0}, "ground_state": {"method": "r²SCAN+U+rVV10", "program": "dft", "energy_above_hull_meV_per_atom": 50, "magnetic_order": "antiferromagnetic"}, "notes_on_the_results": {"on_the_method": {"known_error": "We have no test on magnets or on bands as narrow as its holes', whose masses depend strongly on the functional and the U, and whose real carriers often hop as small polarons."}}, "run_times": {"this_property": ["r²SCAN+U+rVV10 single point with band energies, 6 runs (15 atoms, 135 k-points, spin-polarised): from 21 s (bands at 24 k-points) to 3.5 min (bands at 320 k-points) on 16 vCPUs (Intel Xeon), summing to 8.7 min.", "BoltzTraP2, band interpolation and Boltzmann transport (15 atoms, 6 bands, 411 irreducible k-points): 10 s on 4 vCPUs (AMD EPYC).", "Together these used 2.3 vCPU-hours."]}}